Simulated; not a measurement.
{"title": "Selective deposition: binding and first reactions of HfCl₄ [hafnium tetrachloride] on bare WC(0001), ending in W", "notation": "A star marks what is bound to the surface.", "series": [{"series": "Selective deposition: HfCl₄ [hafnium tetrachloride] on each surface", "what_changes": "the surface"}, {"series": "Selective deposition: each precursor on bare WC(0001), ending in W", "what_changes": "the precursor"}], "method": {"slab": "The slab was cut from the bulk crystal, with 7 atomic layers, and W outermost on both sides. The lowest 3 are held at the bulk's places. For this record DFT relaxed all but the 36 held atoms of the slab's 84 (W₄₈C₃₆), in a periodic cell of 10.07 by 10.07 Å at 120° (0.88 nm²) that is 27.5 Å high.", "dft": "Plane-wave PAW DFT, with a cutoff of 510 eV (around which the plane waves fade out), a 3×3 mesh of k-points centred on Γ, Gaussian smearing of 0.2 eV and a dipole correction. Each gas is one molecule in a box, at the same cutoff. Structures were converged on r²SCAN+rVV10's own forces, to 0.03 eV/Å unless a doubt says otherwise, by our optimiser, in which a learned potential only chooses the next point. Each energy is then a single point with a search for lower electronic states, magnetic ones included. The values in optB88-vdW, rev-vdW-DF2 and RPBE are such single points on r²SCAN+rVV10's structures, and not those methods' own minima or saddles. RPBE has no dispersion term, so can put a state that dispersion binds, as it does a large adsorbed molecule, far too high.", "search_for_poses": "Poses of the whole molecule were proposed by the learned potential PET-MAD-S 1.6.0 and another learned potential, from 208 starts and by brief heating. DFT relaxed 7 of the lowest. The bound state is the lowest that stayed whole, of those and of the reactions' own starts, and a lower one may exist.", "search_for_reactions": "The sorts of reaction were chosen by rule, from the molecule's groups and the face's sites. Each was searched with the potential PET-MAD (PET-MAD-S 1.6, learned from r²SCAN without spin), with D3(BJ) added, from many docked starts at a few sites of each kind and from the lowest poses, by climbing from half-made bonds and by driving them. DFT followed the likeliest paths of the likeliest sorts, going by their tops and by how firmly their products are held. A product is its own path's, and a lower one may lie at another site. A saddle has a negative curvature in DFT, and was followed down on both sides. No barrier was searched for between the gas, the bound state and a path's own start. A lower path, or another reaction altogether, may exist.", "warnings": "The optimiser's points go through the program's interface for dynamics, which can warn of a trajectory's energy whenever the search jumps to an unrelated structure. A real change of electronic state at a given structure shows against its single point, and is then listed as a doubt.", "states": "All of these are r²SCAN+rVV10's, unless a key names another method. An atom's number is its place in the cell, and a bonded neighbour is any atom within about 1.3 times the sum of the covalent radii, which at a saddle can be a mere contact. Energies count from the surface before the step, with any arriving gas far away. An imaginary wavenumber is from DFT's curvature along a direction that the optimiser's model gave, so its size is a lower limit. Atoms' moments are Hirshfeld's. Where a molecule has no bound empty level, its LUMO is a state of its box. A d band's centre is taken from 10 eV below the Fermi level to 5 eV above. The dipole is the whole cell's, and is positive where its positive end is on top. Positions are those of the molecule and the atoms that hold it, with the vacuum along +z."}, "known_errors": ["This method's transition states missed our check against measurements: r²SCAN+rVV10 put 18 of 19, mostly of small molecules on silicon and metals, lower against the gas than experiments do, and was off by 0.38 eV on average (76% of their mean size, or 3.7 decades in a rate at 250 °C), and rev-vdW-DF2 by 0.30 eV (59%). A second check judged r²SCAN+rVV10's mean errors by pass marks that we fixed beforehand. Its measurements are mostly of small molecules, and its desorptions mostly of weakly bound ones, near 200 K. The 55 free-energy barriers to desorption from metals were 22% off, mostly too high, which passes, but is no better than guessing one value for all (rev-vdW-DF2 was 30% off, mostly too low, and misses). Without Au and Ag r²SCAN+rVV10's error is 32%, which would miss. The 31 on bare oxides and graphite were 18% off, which passes (rev-vdW-DF2 was 29% off, and misses). The 20 prefactors of desorption were 1.5 decades off, mostly too high, which only just passes, but is no better than guessing one value for all. The 16 free-energy barriers to a first reaction on metals were 26% off, mostly too low, which misses (rev-vdW-DF2 was 26% off, mostly too low, and misses). The 14 free-energy barriers to a layer's decomposition on metals were 51% off, mostly too high, which misses, and is no better than guessing one value for all (rev-vdW-DF2 was 50% off, and misses). The worst was four times too high, in a perfect layer that left its fragments no free site, and 3 more layers gave no value. The 10 chances that a precursor reacts at a collision were 4.2 decades off, too high in 8, which misses, and is no better than guessing one value for all (rev-vdW-DF2 was 4.0 decades off, too high in 8, and misses). About half of those references are our estimates from the dose that saturates a face, whereas the calculation is for its best site. The 12 chances that H₂ or CH₄ reacts at a collision with a metal were 1.6 decades off, too high in 12, which passes (rev-vdW-DF2 was 1.0 decades off, too high in 10, and passes). The 43 full layers' densities were 27% off, which misses. On metals the outcome was right for 42 of 43 molecules that react on heating, and 18 of 27 that leave whole, which misses. Another 5 of its slowest cases hadn't ended. No rate was checked for a precursor of Mo, Ru or Hf, on a native oxide, or for any precursor on a layer.", "In r²SCAN+rVV10, 39 bound states moved by 0.02 eV on average (1% of the binding), and by 0.2 eV at most. The tops of 34 fastest reactions moved by 0.11 eV (11% of the barrier): four were lower by 0.1 to 0.5 eV, and three were higher, the worst by 0.8 and 1.2 eV. Once a slower reaction's top fell by 0.5 eV, which made it the fastest. Both searches share their potentials and their rules for sites, so they can miss the same path.", "Outside the rates, energies are electronic ones, extrapolated to no smearing, with no zero-point, thermal or entropy terms and no spin–orbit coupling. They hold for this slab and coverage, and the slab's size wasn't varied for this case.", "The face is one ideal slab, without steps, defects or impurities other than any that its description names, and it carries one such molecule in each cell.", "These are calculated steps on ideal slabs, and no forecast of whether or where a film grows, even where the methods agree. A rule that we built on such steps called 22 of 50 published cases of selective deposition rightly (44%), where always saying “no selectivity” gets 25."], "doubts": ["Some of these results are doubtful; see the notes after them."], "binding": {"value": {"quantity": "adsorption energy, which is negative where it binds. With its sign turned it's the barrier to desorption, if none lies in the way of adsorption", "eV": {"r²SCAN+rVV10": -2.61, "optB88-vdW": -2.35, "rev-vdW-DF2": -2.4, "RPBE": -0.66}, "agreement": "The slab's 3 methods with dispersion agree on the sign, and span 0.26 eV, or 10% of r²SCAN+rVV10's value. RPBE, without dispersion, has the same sign as r²SCAN+rVV10."}, "relaxed_poses_above_the_lowest_in_r²SCAN+rVV10_eV": "0.00 (it reacted), 0.00 (it reacted), 0.19 (it reacted), 0.26 (it reacted), 0.42, 0.50, 0.58 (it reacted). These are the relaxations' own energies, before any search for a lower magnetic state.", "held_by": "5 bonds between its Cl and the face's W", "shortest_distances_Å": {"its Cl to the face's W": 2.56}, "its_most_stretched_bond": "Hf–Cl, by 22%", "states": {"the surface alone": {"bonded_neighbours_Å": {"W73": "C71 2.16, C61 2.16, C70 2.16", "W83": "C67 2.16, C71 2.16, C68 2.16"}, "bader_charges_e": {"W73": 0.72, "W83": 0.72}, "work_function_eV": 5.17, "d_band_centres_from_the_fermi_level_eV": {"W73": -0.37, "W83": -0.37}, "dipole_e_Å": -0.01}, "the free molecule": {"bonded_neighbours_Å": {"Hf85": "Cl89 2.30, Cl86 2.30, Cl88 2.30, Cl87 2.30"}, "bader_charges_e": {"Hf85": 2.39}, "homo_lumo_gap_eV": {"r²SCAN+rVV10": 5.88}}, "the bound molecule": {"bonded_neighbours_Å": {"W73": "C70 2.16, C61 2.17, C71 2.19, Cl86 2.69", "W83": "C71 2.14, C67 2.17, C68 2.18, Cl87 2.60", "Hf85": "Cl89 2.34, Cl86 2.36, Cl88 2.39, Cl87 2.82"}, "bader_charges_e": {"W73": 0.77, "W83": 0.6, "Hf85": 1.95, "sum over the atoms from the gas": -0.7}, "work_function_eV": 4.77, "dipole_e_Å": 0.17}}, "vibrations": {"method": "r²SCAN+rVV10, harmonic, with imaginary wavenumbers written as negative", "moving_atoms": "Cl4Hf", "zero_point_energy_less_the_reactants_eV": 0.02, "wavenumbers_per_cm": [359, 328, 321, 246, 200, 182, 168, 151, 112, 103, 87, 72, 61, 46, 34]}, "positions_Å": "C61 -0.84 4.36 13.09; C67 -5.87 4.33 13.14; C68 -5.89 7.30 13.10; C70 -3.36 2.91 13.13; C71 -3.35 5.80 13.13; W73 -2.48 4.33 14.50; W79 -7.60 4.35 14.46; W80 -7.55 7.29 14.47; W82 -5.02 2.86 14.54; W83 -5.03 5.84 14.46; Hf85 -4.16 4.92 16.99; Cl86 -1.90 4.24 17.13; Cl87 -6.77 5.80 16.40; Cl88 -5.26 2.81 17.20; Cl89 -4.24 6.61 18.61"}, "reactions": [{"sort": "a reaction in which its Hf–Cl bond parts", "equation": "HfCl₄ → HfCl₃* + Cl*", "reacting_bonds": {"where_the_path's_search_began": "as in a pose that reacted while it was relaxed", "bonds_to_break": ["Hf85–Cl86"], "pairs_that_the_search_drew_together": ["Cl86–W81", "Hf85–W84"]}, "outcome": "No barrier was found along this path. DFT followed it downhill to the reacted state. It starts 2.07 eV below the reactants apart, with the gas's nearest atom 2.6 Å from one of the surface's. That took a rough scan of the bonds' lengths out of a shallow minimum, which rose by no more than 0.05 eV.", "doubts": ["Some of these results are doubtful; see the notes after them."], "values": [{"quantity": "reaction energy with all the products on the surface, from the reactants apart", "eV": {"r²SCAN+rVV10": -2.86, "optB88-vdW": -2.45, "rev-vdW-DF2": -2.54, "RPBE": -0.82}, "agreement": "The slab's 3 methods with dispersion agree on the sign, and span 0.41 eV, or 14% of r²SCAN+rVV10's value. RPBE, without dispersion, has the same sign as r²SCAN+rVV10."}], "states": [{"state": "the path's start", "is": "a minimum", "energy_eV": -2.07, "lengths_Å": {"Hf85–Cl86": 2.39, "Cl86–W81": 2.63, "Hf85–W84": 3.14}, "bonded_neighbours_Å": {"W81": "C69 2.18, C66 2.18, C62 2.19, Cl86 2.63", "W84": "C69 2.18, C70 2.18, C72 2.19, Cl87 2.63", "Hf85": "Cl89 2.36, Cl87 2.38, Cl86 2.39, Cl88 2.39", "Cl86": "Hf85 2.39, W81 2.63"}, "bader_charges_e": {"W81": 0.74, "W84": 0.74, "Hf85": 2.15, "Cl86": -0.65, "sum over the atoms from the gas": -0.43}, "work_function_eV": 5.48, "dipole_e_Å": -0.16, "other_bonds_since_the_reactants": "W82–Cl88 and W84–Cl87 formed"}, {"state": "the path's end", "is": "a minimum", "energy_eV": -2.86, "lengths_Å": {"Hf85–Cl86": 3.35, "Cl86–W81": 2.51, "Hf85–W84": 3.1}, "bonded_neighbours_Å": {"W81": "C66 2.17, C69 2.17, C62 2.20, Cl86 2.51, Hf85 2.87", "W84": "C70 2.17, C72 2.18, C69 2.18, Cl87 2.69", "Hf85": "Cl89 2.34, Cl87 2.36, Cl88 2.36, W81 2.87", "Cl86": "W77 2.44, W74 2.44, W81 2.51"}, "bader_charges_e": {"W81": 0.55, "W84": 0.78, "Hf85": 1.94, "Cl86": -0.65, "sum over the atoms from the gas": -0.64}, "work_function_eV": 4.74, "dipole_e_Å": 0.19, "other_bonds_since_the_reactants": "W74–Cl86, W77–Cl86, W81–Hf85, W82–Cl88 and W84–Cl87 formed"}], "positions_Å": {"the path's end": "C62 4.18 -1.48 13.14; C66 4.21 1.47 13.14; C69 6.72 0.02 13.14; C70 6.71 2.90 13.13; C72 9.23 1.46 13.09; W74 2.45 -1.46 14.47; W77 5.06 -2.97 14.47; W81 5.04 0.01 14.51; W82 5.04 2.95 14.51; W84 7.59 1.48 14.51; Hf85 5.75 1.25 17.00; Cl86 4.13 -1.57 16.24; Cl87 8.10 1.39 17.15; Cl88 4.71 3.36 17.15; Cl89 5.06 0.05 18.89"}, "notes_on_the_results": {"doubts": ["Its path starts from a shallow minimum 0.54 eV above the bound molecule in r²SCAN+rVV10, so a molecule that has settled needs at least that much."]}}, {"sort": "scission of its Hf–Cl bond", "equation": "HfCl₄ → HfCl₃* + Cl*", "reacting_bonds": {"where_the_path's_search_began": "with the molecule's Hf brought to a W atom bonded to three C and seven W, and its Cl to a W atom bonded to three C and seven W", "bonds_to_break": ["Hf85–Cl87"], "pairs_that_the_search_drew_together": ["Hf85–W73", "Cl87–W84"]}, "outcome": "Two saddles were found on the path.", "doubts": ["Some of these results are doubtful; see the notes after them."], "values": [{"quantity": "barrier, from the bound molecule to the highest saddle", "eV": {"r²SCAN+rVV10": 0.34, "optB88-vdW": 0.32, "rev-vdW-DF2": 0.28, "RPBE": 0.67}, "agreement": "The slab's 3 methods with dispersion span 0.06 eV, or 18% of r²SCAN+rVV10's value."}, {"quantity": "energy of the highest saddle, from the reactants apart", "eV": {"r²SCAN+rVV10": -2.27, "optB88-vdW": -2.03, "rev-vdW-DF2": -2.13, "RPBE": 0.01}, "agreement": "The slab's 3 methods with dispersion agree on the sign, and span 0.24 eV, or 11% of r²SCAN+rVV10's value."}, {"quantity": "largest rise to a saddle on the path itself, between the two states that give it in r²SCAN+rVV10", "definition": "The energy of saddle 2 less that of intermediate 1. It's the path's largest rise from a minimum to a later saddle. It isn't that of the equation as written, since other bonds have changed too (in intermediate 1, W73–Cl86, W74–Cl86 and W83–Cl86 formed, and Hf85–Cl86 parted).", "eV": {"r²SCAN+rVV10": 0.77, "optB88-vdW": 0.57, "rev-vdW-DF2": 0.62, "RPBE": 0.54}, "agreement": "The slab's 3 methods with dispersion span 0.20 eV, or 26% of r²SCAN+rVV10's value."}, {"quantity": "reaction energy with all the products on the surface, from the reactants apart", "eV": {"r²SCAN+rVV10": -2.77, "optB88-vdW": -2.53, "rev-vdW-DF2": -2.64, "RPBE": -0.49}, "agreement": "The slab's 3 methods with dispersion agree on the sign, and span 0.24 eV, or 9% of r²SCAN+rVV10's value. RPBE, without dispersion, has the same sign as r²SCAN+rVV10."}], "notes": ["In the potential, 15 of the 23 paths that were found reached the product with no saddle."], "states": [{"state": "saddle 2", "is": "a saddle", "energy_eV": -2.27, "lengths_Å": {"Hf85–Cl87": 3.99, "Hf85–W73": 2.71, "Cl87–W84": 3.31}, "imaginary_wavenumber_per_cm": 179, "bonded_neighbours_Å": {"W73": "C61 2.15, C71 2.16, C70 2.17, Cl86 2.52, Hf85 2.71", "W84": "C72 2.14, C69 2.16, C70 2.17, Hf85 2.72", "Hf85": "Cl88 2.43, Cl89 2.44, W73 2.71, W84 2.72", "Cl87": "W81 2.52, W80 2.53"}, "bader_charges_e": {"W73": 0.67, "W84": 0.58, "Hf85": 1.46, "Cl87": -0.65, "sum over the atoms from the gas": -1.25}, "moments_muB": {"cell": 0.47, "W73": -0.01, "W84": 0.18, "Hf85": 0.15, "Cl87": 0.05}, "work_function_eV": 4.25, "dipole_e_Å": 0.43, "other_bonds_since_the_reactants": "W73–Cl86, W74–Cl86, W76–Cl88, W80–Cl87, W81–Cl87, W82–Cl89 and W83–Cl86 formed, and Hf85–Cl86 parted"}, {"state": "the path's end", "is": "a minimum", "energy_eV": -2.77, "lengths_Å": {"Hf85–Cl87": 4.68, "Hf85–W73": 2.73, "Cl87–W84": 3.87}, "bonded_neighbours_Å": {"W73": "C61 2.15, C71 2.17, C70 2.17, Cl86 2.52, Hf85 2.73", "W84": "C72 2.14, C69 2.15, C70 2.17, Hf85 2.70", "Hf85": "Cl89 2.43, Cl88 2.44, W84 2.70, W73 2.73", "Cl87": "W77 2.53, W81 2.56, W80 2.56"}, "bader_charges_e": {"W73": 0.68, "W84": 0.53, "Hf85": 1.46, "Cl87": -0.68, "sum over the atoms from the gas": -1.28}, "work_function_eV": 4.21, "dipole_e_Å": 0.45, "other_bonds_since_the_reactants": "W73–Cl86, W74–Cl86, W76–Cl88, W77–Cl87, W80–Cl87, W81–Cl87, W82–Cl89, W83–Cl86 and 1 more formed, and Hf85–Cl86 parted"}], "notes_on_the_results": {"doubts": ["By the path's start, W73–Cl86, W74–Cl86 and W83–Cl86 formed, and Hf85–Cl86 parted too. The energies include that.", "By the path's end, W84–Hf85 formed too. The energies include that.", "The single point of saddle 2 has a force of 0.10 eV/Å, where the run that made its structure had 0.01. That run had no spin, and the single point has moments."]}}], "rates": {"about": "Rates are by transition-state theory, from each named method's energies on r²SCAN+rVV10's structures, with a value for each temperature. The spread is the range of the methods' logarithms. rev-vdW-DF2 and optB88-vdW are close kin, so their agreement shows little. Gases are ideal, with their translation, rigid rotation, symmetry number and spin. Calculated vibrations are r²SCAN+rVV10's harmonic ones, of the whole molecule and of the surface's light atoms that it engages. A small imaginary one counts as real, and any under 50 cm⁻¹ is raised to that. Estimated vibrations come from a rule of ours, which turns a gas's rigid motions into soft vibrations and is fitted to calculated ones, so their prefactors are only typical ones. On 919 calculated states, most of them outside that fit, it misses the free energy's thermal part by 12% on average (about 13-fold in a rate at 280 °C), and by far more with bulky ligands, so it's shifted to match a like calculated state where there is one. Every site is taken to cover 0.2 nm², to match the calculated one, to ignore its neighbours and to trap each molecule that strikes it while it's empty. Desorption follows from that by detailed balance. “At once” marks a constant over kT/h, about 10¹³ s⁻¹, where this theory fails and no spread is given. A reaction's rate is how fast an unreacted site is converted for good, if that were its only reaction. A product can fall back until its by-product leaves, or until a further step uses it up, which is assumed to take a second. Only the time that a site spends unreacted is counted, so a rate can exceed that step's. A reaction with no barrier, whose product lies below the bound molecule, is taken straight from the gas, with no wait as that molecule, so its rate is an upper limit. The rate includes the wait for a molecule, so it can't exceed the collisions, and methods that all reach that limit may still differ on the barrier. Tunnelling, other conformers and a weakly bound molecule's free gliding are left out, so the spread isn't the whole error. These are single steps on an ideal face, and not rates of growth.", "celsius": [150, 250, 350, 450], "gas_pressure_Pa": 10, "log10_collisions_with_a_site_per_second": [4.2, 4.1, 4.1, 4.0], "the_whole_molecule": {"vibrations": "calculated", "entropy_of_adsorption_J_per_mol_K_at_250_C_and_1_bar": -182, "desorption": {"log10_prefactor_per_second_at_250_C": 17.4, "arrhenius_activation_energy_eV_at_250_C": {"r²SCAN+rVV10": 2.5, "rev-vdW-DF2": 2.29, "optB88-vdW": 2.24}, "log10_rate_constant_per_second": {"r²SCAN+rVV10": [-12.4, -6.7, -2.9, -0.1], "rev-vdW-DF2": [-9.9, -4.7, -1.2, 1.4], "optB88-vdW": [-9.3, -4.2, -0.7, 1.7], "spread": [3.1, 2.5, 2.2, 1.8]}}, "log10_share_of_sites_taken_if_it_did_not_react": {"r²SCAN+rVV10": [0.0, 0.0, 0.0, 0.0], "rev-vdW-DF2": [0.0, 0.0, 0.0, 0.0], "optB88-vdW": [0.0, 0.0, 0.0, 0.0], "spread": [0.0, 0.0, 0.0, 0.0]}}, "reactions": [{"equation": "HfCl₄ → HfCl₃* + Cl*", "note": "No barrier was found on the path to its product, so its rate is an upper limit.", "vibrations": "calculated", "log10_chance_that_a_colliding_molecule_reacts_before_it_leaves": {"r²SCAN+rVV10": [0.0, 0.0, 0.0, 0.0], "rev-vdW-DF2": [0.0, 0.0, 0.0, -0.7], "optB88-vdW": [0.0, 0.0, 0.0, -1.2], "spread": [0.0, 0.0, 0.0, 1.2]}, "log10_rate_per_site_per_second_if_it_were_the_only_reaction": {"r²SCAN+rVV10": [4.2, 4.1, 4.1, 4.0], "rev-vdW-DF2": [4.2, 4.1, 4.1, 3.4], "optB88-vdW": [4.2, 4.1, 4.1, 2.8], "spread": [0.0, 0.0, 0.0, 1.2]}}, {"equation": "HfCl₄ → HfCl₃* + Cl*", "note": "By r²SCAN+rVV10 at 150 °C its product mostly falls back, so its rate rests on the assumed further step, and would be higher if that is quicker, as when its parts move apart on the metal or one of them desorbs.", "vibrations": "calculated and estimated", "over_its_transition_state_from_the_bound_molecule": {"log10_prefactor_per_second_at_250_C": 13.0, "log10_rate_constant_per_second": {"r²SCAN+rVV10": [8.4, 9.2, 9.8, 10.3], "rev-vdW-DF2": [9.1, 9.8, 10.4, 10.7], "optB88-vdW": [8.7, 9.5, 10.0, 10.5], "spread": [0.7, 0.6, 0.6, 0.4]}}, "log10_rate_per_site_per_second_if_it_were_the_only_reaction": {"r²SCAN+rVV10": [1.7, 1.3, 1.1, 0.9], "rev-vdW-DF2": [2.6, 2.1, 1.8, 1.5], "optB88-vdW": [2.0, 1.6, 1.3, 1.1], "spread": [0.9, 0.8, 0.7, 0.6]}}]}, "notes_on_the_results": {"doubts": ["The bound molecule has a bond far longer than in the gas (Hf–Cl, by 22%), so it's only loosely called whole.", "The search for poses also met a reacted state (HfCl₄ → HfCl₂* + Cl* + Cl*) at about -3.0 eV in r²SCAN+rVV10, below the bound molecule and every product on the surface that is given. No path to it is given, so the molecule may be held more firmly than these values and rates suggest."]}, "run_times": ["placing of the adsorbate's starts, by geometry alone: 2 s on 4 vCPUs (Intel Xeon).", "relaxations with a learned potential, and not DFT, 2 runs (89 atoms): 3 to 21 s each on one shared H100.", "anneals by molecular dynamics, and relaxations with a learned potential, and not DFT, 3 runs (89 atoms): 43 to 64 s each on one shared H100.", "search for poses with the learned potential PET-MAD-S 1.6.0 and D3 (89 atoms): 819 s on 16 vCPUs (Intel Xeon).", "r²SCAN+rVV10 relaxation, with the learned potential PET-MAD choosing the steps, 8 runs (84 to 89 atoms): 88 to 745 s each on 16 vCPUs (AMD EPYC, Intel Xeon).", "r²SCAN+rVV10 single point, with a search for lower electronic states, 9 runs (84 to 89 atoms): 329 to 1,378 s each on 16 vCPUs (AMD EPYC, Intel Xeon).", "r²SCAN+rVV10 relaxation of a molecule in the DFT code, with the learned potential PET-MAD choosing the steps (5 atoms): 25 s on 8 vCPUs (AMD EPYC).", "r²SCAN+rVV10 single point of a molecule in the DFT code, with a search for lower electronic states (5 atoms): 30 s on 8 vCPUs (AMD EPYC).", "search for the step's paths with the learned potential PET-MAD and D3(BJ) (89 atoms): 2,079 s on 16 vCPUs (Intel Xeon).", "r²SCAN+rVV10 search for saddles and their ends in the DFT code, with the learned potential PET-MAD choosing the steps, 2 runs (89 atoms): 577 to 5,571 s each on 32 vCPUs (AMD EPYC, Intel Xeon).", "rev-vdW-DF2 single point of a molecule in the DFT code, with a search for lower electronic states (5 atoms): 24 s on 8 vCPUs (AMD EPYC).", "optB88-vdW single point of a molecule in the DFT code, with a search for lower electronic states (5 atoms): 24 s on 8 vCPUs (AMD EPYC).", "RPBE single point of a molecule in the DFT code, with a search for lower electronic states (5 atoms): 12 s on 8 vCPUs (AMD EPYC).", "rev-vdW-DF2 single point, with a search for lower electronic states, 2 runs (84 to 89 atoms): 261 to 1,415 s each on 16 vCPUs (AMD EPYC, Intel Xeon).", "optB88-vdW single point, with a search for lower electronic states, 2 runs (84 to 89 atoms): 265 to 345 s each on 16 vCPUs (AMD EPYC, Intel Xeon).", "RPBE single point, with a search for lower electronic states, 2 runs (84 to 89 atoms): 1,191 to 2,258 s each on 16 vCPUs (Intel Xeon).", "rev-vdW-DF2 single points on 5 structures in the DFT code, with a search for lower electronic states (89 atoms): 1,197 s on 16 vCPUs (AMD EPYC).", "optB88-vdW single points on 5 structures in the DFT code, with a search for lower electronic states (89 atoms): 1,425 s on 16 vCPUs (AMD EPYC).", "RPBE single points on 5 structures in the DFT code, with a search for lower electronic states (89 atoms): 1,605 s on 16 vCPUs (AMD EPYC).", "rev-vdW-DF2 single points on 2 structures in the DFT code, with a search for lower electronic states (89 atoms): 957 s on 16 vCPUs (Intel Xeon).", "optB88-vdW single points on 2 structures in the DFT code, with a search for lower electronic states (89 atoms): 917 s on 16 vCPUs (Intel Xeon).", "RPBE single points on 2 structures in the DFT code, with a search for lower electronic states (89 atoms): 586 s on 16 vCPUs (Intel Xeon).", "r²SCAN+rVV10 force constants by finite differences in the DFT code, 2 runs (89 atoms): 859 to 860 s each on 16 vCPUs (AMD EPYC).", "r²SCAN+rVV10 force constants by finite differences in the DFT code (5 atoms): 136 s on 8 vCPUs (Intel Xeon)."]}